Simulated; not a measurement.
{"formula": "GeSi2As3", "space_group": "C2/m", "property": "lattice thermal conductivity", "of": {"temperature_K": 600}, "method": {"name": "the phonons' Boltzmann equation with three-phonon, four-phonon and isotope scattering, and wave-like tunnelling between branches, on forces from r²SCAN+rVV10", "program": "The DFT code, phono3py 4.13 and FourPhonon 1.3, with our own scripts for the force constants", "known_error": "In our test of r²SCAN+rVV10 near 300 K on 14 crystals of layers or chains, and none of molecules, it was typically a factor of 1.4 from the measured value, and mostly too high."}, "notes": ["Ge and Si are ordered here on sites with like surroundings, over which a real sample may mix them at random. The conductivity is the ordered model's. Scattering by disorder is left out, so the disordered alloy's may be several times lower, above all where it mixes unlike masses.", "The conductivity is a mean over directions, for the perfect lattice as it is at 0 K, whether or not that survives to this temperature.", "The force constants were fitted to the forces in 118 randomly displaced supercells, with Born charges found by perturbation theory with r²SCAN.", "Across weak bonds the value is the least sure: in three layered crystals, other random supercells moved it by 11 to 24%, and the ratio of the best direction to the worst by up to 37%.", "The strongest bonds set the cubic forces' share, which says little of a loosely held atom.", "The carriers' medians are weighted by the heat that each mode carries, and that of the free path needn't be the product of the other two. These medians follow whichever modes still carry the heat, so more scattering can raise them.", "The carriers' speed along a direction is only its part that way, and the figures that name no direction are of the mean.", "Branches are counted from the lowest at each wavevector.", "The phonons' mesh has 714 wavevectors, and a listed mode's share of the heat is that of all its equivalent wavevectors together. The modes nearest Γ also stand for the longer waves that the mesh misses, so their shares, and those of the lowest frequencies, depend on the mesh.", "Tunnelling between branches is in the conductivity, and is left out of the shares of the heat and of the medians.", "The grains' walls are taken to scatter every phonon. The values by axis within one grain include tunnelling.", "An element's sites are numbered in the order in which the structure lists them.", "Wavevectors q are in the reciprocal axes of the conventional cell."], "caution": "The crystal's structure or ground state is in some doubt; see the notes after the results.", "structure": {"cell": {"a": 16.132, "b": 3.707, "c": 9.63, "beta": 105.05}, "sites": [["Ge", "4i", 0.0682, 0, 0.0923], ["Si", "4i", 0.262, 0, 0.7066], ["Si", "4i", 0.3683, 0, 0.582], ["As", "4i", 0.0388, 0, 0.3325], ["As", "4i", 0.3344, 0, 0.3269], ["As", "4i", 0.3426, 0, 0.9507]], "relaxed_in": "r²SCAN+rVV10", "starting_structure": "a calculated one from the Open Quantum Materials Database"}, "values": {"conductivity_W_per_m_K": 9.3, "conductivity_by_axis_W_per_m_K": {"a": 2.9, "b": 19, "c": 4.0}, "principal_conductivities_W_per_m_K": [1.0, 7.5, 19], "isotopically_pure_conductivity_W_per_m_K": 9.4, "conductivity_in_100_nm_grains_W_per_m_K": 5.3, "conductivity_by_axis_within_one_100_nm_grain_W_per_m_K": {"a": 1.5, "b": 11, "c": 2.2}, "frequency_below_which_heat_is_carried_in_100_nm_grains_cm-1": {"50%": 72, "90%": 131}, "percent_of_heat_by_the_lowest_three_branches_in_100_nm_grains": 45, "lattice_thermal_diffusivity_mm2_per_s": 5.4, "isochoric_heat_capacity_MJ_per_m3_K": 1.73, "heat_carriers": {"median_free_path_nm": 57, "median_speed_km_per_s": 2.3, "median_lifetime_ps": 20, "percent_of_heat_capacity_that_carries_half_the_heat": 1.8}, "heat_carriers_along_the_best_direction": {"median_speed_km_per_s": 2.2, "median_lifetime_ps": 18, "percent_of_heat_capacity_that_carries_half_the_heat": 1.8}, "heat_carriers_along_the_worst_direction": {"median_speed_km_per_s": 0.86, "median_lifetime_ps": 38, "percent_of_heat_capacity_that_carries_half_the_heat": 0.3}, "frequency_below_which_heat_is_carried_cm-1": {"50%": 57, "90%": 117}, "percent_of_heat_by_frequency_cm-1": {"0 to 20": 7, "20 to 40": 29, "40 to 60": 17, "60 to 80": 16, "80 to 100": 10, "100 to 120": 12, "120 to 140": 5, "over 140": 5}, "percent_of_heat_by_branch": {"1": 12, "2": 21, "3": 26, "4": 10, "5": 6, "6": 4, "7 to 36": 22}, "modes_that_carry_the_most_heat": [{"branch": 3, "at": "q = (0, 1/17, 1/7)", "equivalent_wavevectors": 4, "frequency_cm-1": 35, "speed_km_per_s": 5.1, "lifetime_ps": 100, "percent_of_heat": 3.8}, {"branch": 3, "at": "q = (0, 1/17, 0)", "equivalent_wavevectors": 2, "frequency_cm-1": 30, "speed_km_per_s": 5.5, "lifetime_ps": 120, "percent_of_heat": 2.9}, {"branch": 3, "at": "q = (1/3, 0, 0)", "equivalent_wavevectors": 2, "frequency_cm-1": 27, "speed_km_per_s": 4.2, "lifetime_ps": 110, "percent_of_heat": 2.2}, {"branch": 3, "at": "q = (1/3, 1/17, −1/7)", "equivalent_wavevectors": 4, "frequency_cm-1": 34, "speed_km_per_s": 4.9, "lifetime_ps": 52, "percent_of_heat": 2.1}, {"branch": 3, "at": "q = (1/3, 1/17, 0)", "equivalent_wavevectors": 4, "frequency_cm-1": 41, "speed_km_per_s": 4.8, "lifetime_ps": 43, "percent_of_heat": 1.7}, {"branch": 2, "at": "q = (0, 0, 1/7)", "equivalent_wavevectors": 2, "frequency_cm-1": 12, "speed_km_per_s": 2.8, "lifetime_ps": 250, "percent_of_heat": 1.6}, {"branch": 3, "at": "q = (0, 0, 1/7)", "equivalent_wavevectors": 2, "frequency_cm-1": 24, "speed_km_per_s": 4.8, "lifetime_ps": 82, "percent_of_heat": 1.5}, {"branch": 2, "at": "q = (0, 1/17, 1/7)", "equivalent_wavevectors": 4, "frequency_cm-1": 24, "speed_km_per_s": 3.2, "lifetime_ps": 60, "percent_of_heat": 0.9}], "heat_capacity_weighted_anharmonic_linewidth_percent_of_frequency": 0.99, "cubic_forces_at_classical_thermal_displacements_percent_of_harmonic": 21, "four_phonon_percent_of_heat_carrying_phonons_scattering": 13, "tunnelling_percent_of_conductivity": 1}, "ground_state": {"method": "r²SCAN+rVV10", "program": "dft", "energy_above_hull_meV_per_atom": 0, "magnetic_order": "none"}, "notes_on_the_results": {"notes": ["The direction of the lowest principal value lies 33° from a.", "The conductivity would be 18% higher without four-phonon scattering, and 11% lower in the relaxation-time approximation.", "Our own correction for the longest sound waves, which phono3py's mesh samples poorly, gives 9% of the conductivity.", "By the fitted force constants, the lowest optical mode at Γ is 63 cm⁻¹, with 68% of its kinetic energy on As (29% on As1 and 22% on As3), 19% on Ge and 13% on Si; and the lowest mode of the waves that double the cell, at q = (0, 0, 1/2), is 20 cm⁻¹, with 63% of its kinetic energy on As (33% on As3 and 19% on As1) and 32% on Ge. Under 40 cm⁻¹ the fit can be off by tens of cm⁻¹, and can hide a weak instability. A mode can be low because its atoms are heavy, so these shares needn't show which atom is held most loosely.", "A separate calculation of its harmonic spectrum, by frozen waves, found no imaginary mode at its own wavevectors.", "The remaining notes are on the crystal's structure and ground state.", "At its size, the gap in r²SCAN+rVV10 is typically 20 to 40% too narrow, by our tests, and can be under half the real one."]}, "run_times": {"this_property": ["Drawing of randomly displaced supercells: 2 s on 4 vCPUs (AMD EPYC).", "r²SCAN+rVV10 single point, 122 runs: from 6 s (36 atoms, 2×2×2 k-mesh) to 30 s (60 atoms, 18 k-points) on 16 vCPUs (AMD EPYC), summing to 26 min.", "r²SCAN DFPT permittivity and Born charges with their ground state (12 atoms, 96 k-points, further k-points of its own for the field's response): 91 s on 16 vCPUs (AMD EPYC).", "phono3py and FourPhonon, phonon Boltzmann transport with three-phonon scattering and randomly sampled four-phonon processes, after a fit of force constants to given forces (12 atoms, 714 three-phonon q-points): 5.0 min on 16 vCPUs (AMD EPYC).", "Together these used 8.6 vCPU-hours."]}}